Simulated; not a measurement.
{"formula": "IrBr3Cl", "space_group": "Cc", "property": "Bader charges", "method": {"name": "r²SCAN+rVV10, with Bader's analysis of the density", "program": "our DFT code", "known_error": "In our tests on over 100 crystals, our DFT code's and VASP's mean charges of an element differed by 0.01 e in the median, and by about 0.3 e at most, in perchlorates, where our DFT code's match a calculation with all the electrons."}, "notes": ["A Bader charge is not an oxidation state: in a salt it's usually smaller, and in an alloy it also counts how the atoms share the space.", "Our own script averages the atoms' charges, and gives any maximum of the density on a bond between two like atoms of a non-metal or metalloid to those atoms.", "Electrons between the atoms, as in an electride, count as an atom's unless the density has a maximum there.", "The values leave out spin–orbit coupling.", "The remaining notes are on the crystal's structure and ground state.", "Without a U, r²SCAN+rVV10 can turn an insulating oxide or halide with moments into a metal.", "The magnetic orders were compared without spin–orbit coupling, which is strong on Ir, and can change which is lowest.", "r²SCAN+rVV10 can give a metal moments that are too large, or that the real one lacks, and can choose the wrong order."], "caution": "The crystal's structure or ground state is in some doubt; see the notes after the results.", "structure": {"cell": {"a": 7.163, "b": 14.078, "c": 6.296, "beta": 124.94}, "sites": [["Ir", "4a", 0, 0.0673, 0], ["Br", "4a", 0.229, 0.0639, 0.4821], ["Br", "4a", 0.2501, 0.1838, 0.0088], ["Br", "4a", 0.2663, 0.4382, 0.0172], ["Cl", "4a", 0.2625, 0.3217, 0.4878]], "relaxed_in": "r²SCAN+rVV10", "starting_structure": "a calculated one from the Alexandria database"}, "values": {"mean_charges_e": {"Ir": 0.87, "Br": -0.17, "Cl": -0.36}, "mean_basin_volumes_Å3": {"Ir": 15.5, "Br": 28.8, "Cl": 28.2}}, "ground_state": {"method": "r²SCAN+rVV10", "program": "our DFT code", "energy_above_hull_meV_per_atom": 50, "magnetic_order": "antiferromagnetic", "kind_of_order_is_decided_in_this_method": false}, "notes_on_the_results": {"notes": ["The remaining notes are on the crystal's structure and ground state.", "The magnetic order is undecided, since the lowest states are too close to rank with confidence.", "Spin–orbit coupling takes the ground state's density of states at the Fermi level from 0.37 to 0.46 per eV per atom."]}, "run_times": {"this_property": ["Our DFT code, r²SCAN+rVV10 single point with Bader charges (20 atoms, 192 k-points, spin-polarised): 7.9 min on 16 vCPUs (Intel Xeon)."]}}